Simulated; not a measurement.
{"formula": "KNa4Cl5", "space_group": "R-3m", "property": "relaxed structure and formation energy", "method": {"name": "r²SCAN", "program": "dft", "known_error": "On oxides and halides in our tests, it missed measured formation enthalpies by 0.07 eV per atom and volumes by 1% on average. Its competing phases and elements may have used any of our builds. Put on one zero, their energies agreed within 0.13 meV per atom in nine of ten, but about one magnetic run in fifty ended in another state."}, "notes": ["A learned potential took the relaxation's first steps, and DFT finished it. No distortion of lower symmetry was looked for, except any that an order of spins or orbitals brings, so the crystal may be unstable against one.", "The hull is built from a list of measured and predicted phases of these elements, in the same method. Most of those were relaxed by a learned potential and then loosely by DFT, which in a few left the potential's cell as it was.", "A label such as Na1 counts that element's sites, in the structure's order.", "The formation energy is relative to bcc K, bcc Na and Cl₂ molecules.", "The relaxed crystal is itself among the listed phases, one from the Materials Project.", "The gap of a halide in r²SCAN is typically 25 to 35% too narrow, by our tests."], "structure": {"cell": {"a": 4.048, "c": 50.071}, "sites": [["K", "3a", 0, 0, 0], ["Na", "6c", 0, 0, 0.1984], ["Na", "6c", 0, 0, 0.4046], ["Cl", "3b", 0, 0, 0.5], ["Cl", "6c", 0, 0, 0.1031], ["Cl", "6c", 0, 0, 0.2937]], "relaxed_in": "r²SCAN", "before_relaxation": {"source": "a calculated one from the Materials Project", "space_group": "R-3m", "cell": {"a": 4.035, "c": 49.998}, "sites": [["K", "3a", 0, 0, 0], ["Na", "6c", 0, 0, 0.1987], ["Na", "6c", 0, 0, 0.4046], ["Cl", "3b", 0, 0, 0.5], ["Cl", "6c", 0, 0, 0.1029], ["Cl", "6c", 0, 0, 0.2936]]}}, "values": {"formation_energy_eV_per_atom": -2.114, "energy_above_hull_meV_per_atom": 12, "cohesive_energy_eV_per_atom": 3.28, "band_gap_eV": 5.83, "gap_is_direct": true, "least_direct_gap_eV": 5.83, "density_g_per_cm3": 2.16, "volume_Å3_per_atom": 23.69, "magnetic_order": "none", "dimensions_of_bonding": 3, "is_polar": false, "nearest_neighbours_Å": {"Na–Cl": 2.82, "K–Cl": 3.07}, "neighbours": {"K": "6 Cl at 3.07 Å [KCl₆ octahedron, angles 83 to 97°]", "Na1": "6 Cl at 2.83 Å [NaCl₆ octahedron]", "Na2": "6 Cl (3 at 2.82 and 3 at 2.83 Å) [NaCl₆ octahedron]", "Cl1": "6 Na at 2.83 Å", "Cl2": "6 Na at 2.83 Å", "Cl3": "3 Na at 2.82 Å and 3 K at 3.07 Å"}, "shortest_distances_of_other_pairs_Å": {"Na–Na": 3.95}, "lowest_mixture_of_other_formulas": [{"formula": "NaCl", "space_group": "Fm-3m", "share_of_atoms": 0.8, "formation_energy_eV_per_atom": -2.098, "structure_is_from": "the Materials Project"}, {"formula": "KCl", "space_group": "Fm-3m", "share_of_atoms": 0.2, "formation_energy_eV_per_atom": -2.238, "structure_is_from": "the Materials Project"}], "energy_above_that_mixture_meV_per_atom": 12}, "notes_on_the_results": {"notes": ["Through its 6 Cl, Na1 shares edges with 12 Na, and corners with 6 Na (Na–Cl–Na 180°). Through its 6 Cl, Na2 shares edges with 9 Na, and corners with 3 Na (Na–Cl–Na 180°). That count leaves out K.", "Another structure of this formula, one from the Materials Project in space group C2/m, lies 6 meV per atom above the crystal.", "No moments survive from a start with parallel spins.", "The band gap is direct, at Γ."]}, "run_times": {"relaxation_and_ground_state": ["The learned potential PET-MAD, first guess at the structure, which DFT may not use (10 atoms): 11 s on 4 vCPUs (Intel Xeon).", "r²SCAN single point, 2 runs (10 atoms): 6 s (49 k-points, spin-polarised) and 8 s (196 k-points) on 4 vCPUs (Intel Xeon 6975P-C).", "r²SCAN relaxation (10 atoms, 49 k-points, 4 steps): 7 s on 4 vCPUs (Intel Xeon 6975P-C).", "r²SCAN single point with band energies, 2 runs (10 atoms, 49 k-points): 6 s (bands at 3 k-points) and 7 s (bands at 28 k-points) on 4 vCPUs (Intel Xeon).", "Together these used 3.0 vCPU-minutes."]}}